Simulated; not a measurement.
{"formula": "Nb4CoGe", "space_group": "P4/mcc", "property": "relaxed structure and formation energy", "method": {"name": "r²SCAN", "program": "dft", "known_error": "On alloys and other crystals with few anions or none in our tests, it missed measured formation enthalpies by 0.05 eV per atom and volumes by 1.5% on average. Its competing phases and elements may have used any of our builds. Put on one zero, their energies agreed within 0.13 meV per atom in nine of ten, but about one magnetic run in fifty ended in another state."}, "notes": ["A learned potential took the relaxation's first steps, and DFT finished it. No distortion of lower symmetry was looked for, except any that an order of spins or orbitals brings, so the crystal may be unstable against one.", "The hull is built from a list of measured and predicted phases of these elements, in the same method. Most of those were relaxed by a learned potential and then loosely by DFT, which in a few left the potential's cell as it was.", "In our tests the cohesive energies of 22 transition metals missed by 0.4 eV per atom on average, and a compound carries its elements' errors in proportion.", "The states at the Fermi level are averaged over about 0.1 eV.", "The formation energy is relative to bcc Nb, ferromagnetic fcc Co (lower in r²SCAN than its usual form) and diamond Ge.", "Our list of phases has no other structure of this formula, so none was compared.", "r²SCAN puts the magnetic metals Cr, Fe and Co too low in energy beside many of their compounds, so one that has been made can seem unstable, most of all where that element is among its competing phases. In our tests, the formation energies of CoSb, Co₂P, Zr₂Co, HfCo₂, FeGe, FeSi and Cr₃Si lay about 0.1 to 0.2 eV per atom above measured ones, but those of Pt's alloys with Cr or Fe (CrPt₃, FePt, FePt₃ and Fe₃Pt) lay about as far below."], "structure": {"cell": {"a": 6.22, "c": 5.061}, "sites": [["Nb", "8m", 0.1465, 0.3302, 0], ["Co", "2a", 0, 0, 0.25], ["Ge", "2c", 0.5, 0.5, 0.25]], "relaxed_in": "r²SCAN", "before_relaxation": {"source": "a calculated one, made by putting other elements into a structure from the Materials Project or the Crystallography Open Database and relaxing it with the learned potential PET-OMat", "space_group": "P4/mcc", "cell": {"a": 6.222, "c": 5.143}, "sites": [["Nb", "8m", 0.1474, 0.3313, 0], ["Co", "2a", 0, 0, 0.25], ["Ge", "2c", 0.5, 0.5, 0.25]]}}, "values": {"formation_energy_eV_per_atom": -0.269, "energy_above_hull_meV_per_atom": 34, "cohesive_energy_eV_per_atom": 5.99, "band_gap_eV": 0.0, "states_at_fermi_level_per_eV_per_atom": 0.81, "unenhanced_sommerfeld_coefficient_mJ_per_K2_per_mol_of_atoms": 1.92, "density_g_per_cm3": 8.53, "volume_Å3_per_atom": 16.32, "magnetic_order": "none", "dimensions_of_bonding": 3, "is_polar": false, "nearest_neighbours_Å": {"Co–Co": 2.53, "Ge–Ge": 2.53, "Nb–Co": 2.58}, "neighbours": {"Nb": "2 Co at 2.58 Å, 2 Ge at 2.75 Å and 11 Nb at 2.79 to 3.45 Å", "Co": "2 Co at 2.53 Å and 8 Nb at 2.58 Å", "Ge": "2 Ge at 2.53 Å and 8 Nb at 2.75 Å"}, "lowest_mixture_of_other_formulas": [{"formula": "Nb2Co", "space_group": "I4/mcm", "share_of_atoms": 0.5, "formation_energy_eV_per_atom": -0.094, "structure_is_by_analogy": true}, {"formula": "Nb2Ge", "space_group": "Pnma", "share_of_atoms": 0.5, "formation_energy_eV_per_atom": -0.511, "structure_is_from": "Alexandria"}], "energy_above_that_mixture_meV_per_atom": 34}, "notes_on_the_results": {"notes": ["The relaxed crystal is itself among the listed phases, one built by analogy.", "No lower state came from starting with parallel or opposed spins."]}, "run_times": {"relaxation_and_ground_state": ["r²SCAN single point, 13 runs: from 8 s (12 atoms, 200 k-points, light settings) to 2.3 min (24 atoms, 100 k-points, spin-polarised, light settings) on 4 vCPUs, summing to 7.5 min.", "r²SCAN relaxation (12 atoms, 180 k-points, 6 steps): 33 s on 4 vCPUs (Intel Xeon Platinum 8488C).", "r²SCAN single point with band energies (12 atoms, 250 k-points, bands at 115 k-points): 29 s on 4 vCPUs (Intel Xeon 6975P-C).", "Together these used 34 vCPU-minutes."]}}